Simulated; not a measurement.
{"material": "amorphous SiO₂/largely crystalline HfO₂ with an oxide layer of 75% P and 25% La", "family": "dipole layers between amorphous silica and largely crystalline hafnia", "design": {"dopant": "La", "codopant": "P", "share": 75}, "added_cations_1e14_per_cm2": {"La": 1.81, "P": 5.44}, "method": "Learned potentials made this structure. NEP89 quenched the two films, and PET-MAD relaxed them, and then, with every mass set to 25 u, melted the middle of the stack at 5000 K, held it at 3200 K for 4.5 ps, cooled it to 1400 K in 9 ps and then to 100 K, and relaxed it. r²SCAN at 500 eV (PAW, Γ point, dipole correction) then relaxed it for up to 12 steps, towards 0.12 eV/Å. Atoms tagged 0 stayed where the potentials put them, and those tagged 2 moved as one body. The undoped stacks' and crystalline oxides' values were calculated beforehand in the DFT code, with the same PAW files. A threshold shift is the vacuum step of a blank, which is the same stack with a layer of HfO₂, less this stack's. In trials with P alone, no chain of bonds joined the silica to the hafnia in 3 of 16 cells. The shift of such a cell is that of two separate faces with the oxide between them, and not of a bonded gate stack.", "check_against_measurements": "This method missed its check: for six elements, differences between mean shifts were 0.32 V off, where 0.25 was allowed and predicting no change gives 0.44. That supports a large change's direction, and not its size. The other quantities are unchecked. No measured shift was compared for P.", "limits": "There is no silicon channel, gate metal or fixed charge, and the layer was put at the interface by hand. The potentials have no explicit long-range electrostatics. PET-MAD's energies favour large dipoles more than r²SCAN's do, so it probably exaggerates differences between layers. The slab's free faces can set its gap. The melt's height is fixed by an assumed volume for each oxide, which the added thickness mostly repeats.", "note": "This is one small glass. Its step scatters from glass to glass by 0.6 to 1.2 V, depending on the layer, so only the mean of many is a prediction. A state's shares are as the DFT code divides it among the atoms, and another division would give other shares.", "zero_of_the_shifts": "The blank only adds HfO₂ to HfO₂, which should shift nothing, yet its vacuum step lies 0.26 ± 0.05 V from that of the stack with no layer, for an unknown cause. So the zero of these shifts is unsure by about that much, and those from the blank were mostly more negative than the measured ones.", "threshold_shift_of_all_cells_V": {"mean": -0.51, "standard_error": 0.103, "cells": 127, "mean_from_the_stack_with_no_layer": -0.246}, "r2SCAN": {"vacuum_step_hafnia_less_silica_eV": -2.569, "slab_gap_eV": 3.091, "highest_filled_state_shares": {"O": 0.95, "Si": 0.05, "Hf": 0.0, "La": 0.0, "P": 0.0}, "lowest_empty_state_shares": {"O": 0.39, "Si": 0.0, "Hf": 0.61, "La": 0.0, "P": 0.0}, "threshold_shift_V": 0.961, "largest_force_left_eV_per_angstrom": 0.089, "dopants": {"La": {"effective_coordination_number": 4.27, "oxygen_bond_angstrom": 2.352, "share_of_its_oxygens_on_Si": 0.44, "share_of_its_oxygens_on_Hf": 0.11}, "P": {"effective_coordination_number": 3.93, "oxygen_bond_angstrom": 1.533, "share_of_its_oxygens_on_Si": 0.17, "share_of_its_oxygens_on_Hf": 0.61}}, "Si_O_Si_bridges": 44, "oxygens_on_one_Si": 9, "O_O_bonds": 0}, "structure_from_the_learned_potentials": {"cell_angstrom": [10.5, 10.5, 30.0], "elements": "O O O Si O Si O Si O O O Si Si O Si O Si O O Si O O O Si Si O O O Si Si O Si O Si O Si O Si O Si O O Si O Si O O O O Si O O O O O O O O O O Si O Si O Si O O O O O Si O Hf Hf O Hf O O O O O O Hf O Hf Hf O Hf O Hf O O O O O Hf Hf Hf O O Hf O Hf O O O O Hf Hf O O O Hf O O O Hf O O Hf O O O Hf O O O O O O Hf O Hf O O O Hf O O Hf O O Hf O La P O O O P O O O O O P O O La O O O O O P O O O P P", "tags": "11101001101000111110100100000011100101010110010010110101001111001000111022211212212212111122111211121212112121212212112221222121211121221212122111111111111111111111111111", "positions_angstrom": [[2.591, 6.023, 9.94], [3.492, 1.468, 11.558], [4.464, 0.237, 9.668], [3.048, 6.274, 8.426], [5.711, 5.814, 9.86], [3.704, 4.766, 5.96], [3.866, 1.414, 7.471], [3.484, 10.406, 11.005], [0.111, 9.844, 15.754], [5.513, 8.206, 5.346], [3.642, 3.552, 12.81], [8.765, 9.824, 6.278], [5.03, 0.634, 8.288], [2.208, 0.648, 5.522], [2.43, 8.399, 13.163], [4.856, 9.691, 11.668], [5.641, 7.187, 8.993], [6.775, 4.567, 12.077], [8.52, 1.568, 9.8], [8.962, 6.721, 6.47], [3.907, 7.808, 13.443], [8.94, 5.704, 7.749], [10.147, 10.12, 5.434], [1.342, 6.784, 10.668], [7.987, 1.631, 8.265], [7.657, 6.452, 5.499], [0.04, 3.918, 8.906], [5.44, 9.821, 7.396], [5.764, 9.775, 5.789], [8.961, 4.293, 8.546], [2.589, 9.912, 12.559], [6.316, 9.064, 11.369], [10.04, 10.022, 9.743], [3.611, 1.467, 5.87], [2.461, 5.691, 5.357], [5.289, 8.525, 13.908], [8.666, 0.412, 7.468], [8.947, 0.255, 10.637], [1.766, 6.825, 7.604], [0.95, 9.432, 9.178], [6.324, 6.992, 7.543], [7.809, 4.305, 9.743], [3.646, 3.096, 11.292], [6.371, 1.542, 8.338], [6.106, 6.777, 5.938], [7.635, 10.005, 11.166], [8.414, 3.063, 7.616], [5.112, 5.533, 5.534], [0.736, 7.869, 9.633], [1.471, 6.856, 5.995], [6.322, 8.267, 9.955], [0.943, 7.551, 17.114], [4.819, 0.511, 5.194], [2.187, 9.985, 10.041], [8.879, 8.308, 6.874], [5.079, 3.417, 10.48], [3.632, 4.993, 7.581], [3.628, 3.132, 5.548], [1.707, 7.461, 12.053], [0.408, 5.472, 10.945], [0.377, 8.239, 15.659], [6.477, 8.259, 12.777], [1.202, 9.896, 5.94], [1.726, 8.403, 5.461], [6.337, 4.472, 10.48], [1.096, 9.805, 7.545], [4.09, 7.516, 8.624], [7.354, 10.024, 5.462], [10.481, 2.166, 13.911], [2.338, 3.496, 10.346], [0.804, 3.995, 10.379], [10.402, 6.494, 5.728], [4.201, 9.428, 24.372], [9.458, 9.423, 24.384], [5.348, 0.675, 24.806], [3.189, 9.284, 20.661], [4.128, 4.298, 20.657], [0.422, 2.423, 22.988], [9.682, 0.658, 20.927], [5.673, 5.927, 22.987], [5.344, 4.178, 24.801], [4.378, 7.468, 20.572], [4.197, 5.924, 24.372], [8.204, 2.423, 22.801], [5.844, 0.735, 18.736], [1.539, 0.675, 23.27], [7.188, 4.097, 21.056], [0.604, 7.747, 19.259], [2.317, 2.043, 18.867], [8.248, 5.956, 20.65], [0.424, 9.425, 22.989], [8.199, 5.926, 22.801], [1.878, 9.387, 19.195], [9.562, 7.575, 20.66], [2.204, 6.179, 18.914], [1.534, 7.674, 23.266], [8.319, 2.368, 20.756], [3.328, 2.515, 20.666], [7.048, 7.715, 21.161], [2.908, 0.68, 24.745], [0.611, 0.583, 19.478], [0.101, 7.669, 24.799], [3.137, 5.95, 20.666], [5.343, 7.675, 24.803], [1.553, 4.222, 20.932], [7.151, 0.702, 21.151], [8.162, 0.675, 24.763], [5.984, 7.868, 19.291], [4.198, 2.424, 24.374], [7.141, 9.501, 19.036], [2.947, 5.921, 22.783], [2.144, 0.679, 21.086], [1.535, 4.173, 23.267], [2.952, 9.436, 22.784], [8.194, 3.768, 17.697], [5.679, 9.428, 22.993], [0.11, 1.244, 15.885], [4.971, 1.783, 20.108], [2.904, 4.176, 24.74], [9.456, 2.42, 24.384], [0.419, 5.922, 22.984], [9.927, 9.416, 19.098], [8.158, 7.676, 24.758], [6.789, 4.176, 23.283], [0.101, 4.172, 24.802], [10.321, 2.816, 19.725], [2.951, 2.423, 22.784], [0.506, 4.845, 16.315], [2.905, 7.677, 24.735], [4.675, 9.686, 19.428], [8.485, 9.466, 20.614], [10.248, 5.399, 19.429], [9.453, 5.921, 24.383], [6.143, 5.483, 16.402], [8.158, 4.174, 24.757], [8.208, 9.433, 22.802], [2.108, 5.569, 16.969], [0.105, 0.672, 24.804], [1.792, 7.655, 21.086], [6.793, 0.676, 23.287], [5.767, 7.572, 15.176], [5.678, 2.425, 22.994], [6.788, 7.676, 23.284], [7.379, 6.449, 18.949], [8.63, 5.578, 16.204], [9.855, 2.194, 12.554], [0.136, 1.241, 17.77], [7.912, 4.429, 14.29], [1.573, 8.188, 14.536], [7.242, 3.626, 13.235], [6.393, 1.951, 17.083], [5.06, 7.455, 17.56], [4.154, 1.264, 17.454], [8.684, 1.796, 16.223], [0.145, 2.979, 11.509], [2.971, 2.218, 17.424], [6.223, 2.608, 13.623], [5.099, 10.039, 14.409], [4.13, 1.527, 14.007], [2.153, 1.791, 16.16], [9.547, 7.439, 15.336], [3.18, 3.736, 17.314], [7.92, 1.59, 18.809], [8.415, 2.771, 12.505], [5.175, 6.608, 16.255], [9.718, 0.755, 12.021], [3.724, 6.197, 15.907], [9.596, 4.271, 21.457], [7.84, 2.346, 17.385], [0.102, 4.193, 20.314]]}, "structure_after_r2SCAN": {"cell_angstrom": [10.5, 10.5, 30.0], "elements": "O O O Si O Si O Si O O O Si Si O Si O Si O O Si O O O Si Si O O O Si Si O Si O Si O Si O Si O Si O O Si O Si O O O O Si O O O O O O O O O O Si O Si O Si O O O O O Si O Hf Hf O Hf O O O O O O Hf O Hf Hf O Hf O Hf O O O O O Hf Hf Hf O O Hf O Hf O O O O Hf Hf O O O Hf O O O Hf O O Hf O O O Hf O O O O O O Hf O Hf O O O Hf O O Hf O O Hf O La P O O O P O O O O O P O O La O O O O O P O O O P P", "tags": "11101001101000111110100100000011100101010110010010110101001111001000111022211212212212111122111211121212112121212212112221222121211121221212122111111111111111111111111111", "positions_angstrom": [[2.63, 5.986, 9.939], [3.587, 1.51, 11.661], [4.528, 0.367, 9.722], [3.048, 6.274, 8.426], [5.657, 5.778, 9.794], [3.704, 4.766, 5.96], [3.866, 1.414, 7.471], [3.482, 10.466, 11.009], [0.44, 10.362, 15.596], [5.513, 8.206, 5.346], [3.73, 3.724, 12.715], [8.765, 9.824, 6.278], [5.03, 0.634, 8.288], [2.208, 0.648, 5.522], [2.476, 8.474, 13.106], [4.789, 9.542, 11.555], [5.636, 7.172, 8.978], [6.784, 4.774, 12.017], [8.558, 1.604, 9.784], [8.962, 6.721, 6.47], [3.967, 8.042, 13.532], [8.94, 5.704, 7.749], [10.147, 10.12, 5.434], [1.423, 6.773, 10.705], [7.987, 1.631, 8.265], [7.657, 6.452, 5.499], [0.04, 3.918, 8.906], [5.44, 9.821, 7.396], [5.764, 9.775, 5.789], [8.961, 4.293, 8.546], [2.508, 9.908, 12.379], [6.316, 9.078, 11.298], [10.065, 10.023, 9.794], [3.611, 1.467, 5.87], [2.461, 5.691, 5.357], [5.322, 8.879, 13.824], [8.666, 0.412, 7.468], [8.942, 0.286, 10.622], [1.766, 6.825, 7.604], [0.99, 9.488, 9.189], [6.324, 6.992, 7.543], [7.827, 4.321, 9.744], [3.709, 3.103, 11.245], [6.371, 1.542, 8.338], [6.106, 6.777, 5.938], [7.588, 10.065, 11.061], [8.414, 3.063, 7.616], [5.112, 5.533, 5.534], [0.878, 7.931, 9.721], [1.471, 6.856, 5.995], [6.385, 8.2, 9.944], [1.048, 8.074, 17.022], [4.819, 0.511, 5.194], [2.227, 10.174, 9.929], [8.879, 8.308, 6.874], [5.166, 3.377, 10.474], [3.632, 4.993, 7.581], [3.628, 3.132, 5.548], [1.862, 7.338, 12.123], [0.467, 5.463, 10.948], [0.457, 8.74, 15.575], [6.536, 8.437, 12.788], [1.202, 9.896, 5.94], [1.726, 8.403, 5.461], [6.354, 4.497, 10.44], [1.096, 9.805, 7.545], [4.09, 7.516, 8.624], [7.354, 10.024, 5.462], [10.507, 2.411, 13.771], [2.394, 3.47, 10.304], [0.865, 4.006, 10.32], [10.402, 6.494, 5.728], [4.459, 10.016, 24.173], [9.716, 10.011, 24.185], [5.606, 1.263, 24.607], [3.419, 9.872, 20.442], [4.353, 4.87, 20.443], [0.68, 3.011, 22.788], [9.885, 1.254, 20.749], [5.931, 6.515, 22.788], [5.602, 4.766, 24.602], [4.62, 8.076, 20.427], [4.455, 6.513, 24.172], [8.462, 3.012, 22.602], [6.037, 1.282, 18.55], [1.797, 1.263, 23.07], [7.424, 4.688, 20.864], [0.812, 8.299, 19.119], [2.486, 2.573, 18.704], [8.492, 6.539, 20.445], [0.683, 10.013, 22.79], [8.457, 6.515, 22.601], [2.086, 9.947, 19.011], [9.793, 8.156, 20.534], [2.397, 6.755, 18.757], [1.792, 8.262, 23.066], [8.542, 2.955, 20.55], [3.528, 3.103, 20.468], [7.274, 8.287, 20.96], [3.166, 1.268, 24.546], [0.819, 1.136, 19.315], [0.359, 8.258, 24.6], [3.396, 6.538, 20.456], [5.602, 8.264, 24.604], [1.779, 4.81, 20.737], [7.365, 1.288, 20.956], [8.42, 1.264, 24.564], [6.203, 8.419, 19.108], [4.456, 3.013, 24.175], [7.339, 10.066, 18.846], [3.205, 6.51, 22.584], [2.362, 1.256, 20.913], [1.793, 4.761, 23.068], [3.211, 10.024, 22.585], [8.337, 4.321, 17.56], [5.937, 10.016, 22.793], [0.285, 1.753, 15.747], [5.133, 2.282, 19.941], [3.162, 4.764, 24.541], [9.714, 3.009, 24.185], [0.677, 6.51, 22.785], [10.132, 9.974, 18.95], [8.417, 8.264, 24.558], [7.047, 4.764, 23.084], [0.359, 4.76, 24.603], [10.535, 3.419, 19.527], [3.209, 3.011, 22.584], [0.63, 5.385, 16.149], [3.163, 8.265, 24.536], [4.86, 10.213, 19.125], [8.697, 10.048, 20.414], [10.46, 5.993, 19.263], [9.711, 6.509, 24.184], [6.308, 5.92, 16.129], [8.416, 4.762, 24.558], [8.466, 10.021, 22.602], [2.203, 6.159, 16.794], [0.363, 1.26, 24.605], [2.045, 8.245, 20.911], [7.051, 1.264, 23.088], [5.813, 8.192, 15.269], [5.936, 3.014, 22.794], [7.046, 8.264, 23.085], [7.659, 7.056, 18.744], [8.774, 6.083, 15.969], [9.836, 2.304, 12.44], [0.26, 1.773, 17.638], [8.283, 4.875, 14.013], [1.579, 8.353, 14.469], [7.436, 3.981, 13.178], [6.572, 2.487, 16.911], [5.16, 7.662, 17.578], [4.308, 1.896, 17.222], [8.858, 2.356, 16.062], [0.174, 2.918, 11.342], [3.105, 2.822, 17.264], [6.458, 3.089, 13.865], [5.152, 10.441, 14.148], [4.388, 2.036, 14.131], [2.264, 2.404, 16.021], [9.519, 8.114, 15.375], [3.282, 4.334, 17.217], [8.094, 2.143, 18.641], [8.438, 2.975, 12.388], [5.302, 7.022, 16.158], [9.602, 0.833, 12.058], [3.874, 6.606, 15.756], [9.837, 4.855, 21.288], [8.017, 2.9, 17.217], [0.325, 4.779, 20.136]]}, "run_times": ["melt and quench of 2 cells with the learned potential PET-MAD, 64 runs (170 atoms): 2,454 to 5,757 s each on 4 vCPUs (AMD EPYC, Intel Xeon).", "r²SCAN relaxation, 128 runs (170 atoms): 108 to 1,222 s each on 16 vCPUs (AMD EPYC, Intel Xeon).", "HSE06 single point, 4 runs (170 atoms): 408 to 921 s each on 16 vCPUs (AMD EPYC, Intel Xeon)."]}